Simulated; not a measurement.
{"formula": "Sc2WRuC3", "space_group": "Cm", "property": "Bader charges", "method": {"name": "r²SCAN, with Bader's analysis of the density", "program": "our DFT code", "known_error": "In our tests on over 100 crystals, our DFT code's and VASP's mean charges of an element differed by 0.01 e in the median, and by about 0.3 e at most, in perchlorates, where our DFT code's match a calculation with all the electrons."}, "notes": ["Sites are numbered by element in the order of the structure's list, and are given only where an element's atoms differ by 0.05 e or more.", "A Bader charge is not an oxidation state: in a salt it's usually smaller, and in an alloy it also counts how the atoms share the space.", "Our own script averages the atoms' charges, and gives any maximum of the density on a bond between two like atoms of a non-metal or metalloid to those atoms.", "Electrons between the atoms, as in an electride, count as an atom's unless the density has a maximum there.", "The values leave out spin–orbit coupling."], "structure": {"cell": {"a": 10.935, "b": 3.215, "c": 5.457, "beta": 109.97}, "sites": [["Sc", "2a", 0, 0, 0], ["Sc", "2a", 0.2255, 0, 0.6838], ["W", "2a", 0.4585, 0, 0.5055], ["Ru", "2a", 0.7692, 0, 0.1564], ["C", "2a", 0.3711, 0, 0.0957], ["C", "2a", 0.6148, 0, 0.8291], ["C", "2a", 0.8562, 0, 0.5711]], "relaxed_in": "r²SCAN", "starting_structure": "a calculated one from the Open Quantum Materials Database"}, "values": {"mean_charges_e": {"Sc": 1.69, "W": 1.12, "Ru": 0.24, "C": -1.58}, "charges_of_unlike_sites_e": {"C1": -1.44, "C2": -1.67, "C3": -1.63}, "mean_basin_volumes_Å3": {"Sc": 10.1, "W": 16.5, "Ru": 16.9, "C": 12.2}}, "ground_state": {"method": "r²SCAN", "program": "our DFT code", "energy_above_hull_meV_per_atom": 18, "magnetic_order": "none"}, "run_times": {"this_property": ["Our DFT code, r²SCAN single point with Bader charges (7 atoms, 1,024 k-points): 15 s on 16 vCPUs (AMD EPYC)."]}}